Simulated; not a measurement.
{"series": "Ge in place of P at the dislocations of AlP", "what_changes": "the dislocation", "about": "These values are gathered from the members' own records, and the series may have further members that aren't given here. A pair of members is compared in the methods that have both. The methods disagree on it if two put it in opposite orders, each by more than any stated margin, and it's otherwise too close to tell if one is within that margin. Signs are counted likewise. A percentage is null where the mean size is within the margin. Agreement between methods doesn't show that they're right.", "quantities": [{"quantity": "the binding energy at the best place found, with the Fermi level at mid-gap unless a note says otherwise, in eV (positive for attraction)", "methods_and_checks": ["Plane-wave PAW DFT, on periodic arrays of dislocations 1 to 4 nm apart. r²SCAN relaxed the structures, and the other methods are single points. This kind of calculation missed its small check against measurements. In Si, r²SCAN binds neutral O 44% and neutral B 90% more strongly than measured, and neutral Au 53% more weakly, though measurements average over sites. A weaker check of sites, mostly against images of nitride alloys, passed with 9 of 10: in eight cases in GaN, AlN and diamond (four from one experiment) r²SCAN puts the solute on the observed side of the core, as its size alone would, and in GaN it picks the dislocation that gathers more Al, but not the one that gathers more Mg. Binding energies in other hosts, and the charge levels, are unchecked."], "members": [{"member": "30° Shockley partial (Al core)", "note": "Its charge is +1 at the core and −1 in the perfect crystal. Its Fermi level is 55% of the way up the gap. In HSE06 the clean cell would itself take up charge at that Fermi level, so the neutral line isn't the true reference there. Its record lists other doubts.", "r²SCAN": 0.91, "HSE06": 1.03, "dielectric-dependent r²SCAN hybrid": 0.96}, {"member": "30° Shockley partial (P core)", "note": "Its charge is −1 at the core and −1 in the perfect crystal. In r²SCAN the clean cell would itself take up charge at that Fermi level, so the neutral line isn't the true reference there. Its record lists other doubts.", "r²SCAN": 1.07, "HSE06": 1.07, "dielectric-dependent r²SCAN hybrid": 1.09}], "agreement": {"margin": 0.03, "all methods": {"on_each_member's_sign": {"agree": 2, "disagree": 0}, "on_each_pair's_order": {"agree": 1, "disagree": 0}}, "HSE06 against r²SCAN": {"on_each_member's_sign": {"agree": 2, "disagree": 0}, "on_each_pair's_order": {"agree": 1, "disagree": 0}, "mean_difference": 0.06, "mean_absolute_difference_as_percent_of_the_mean_size": 6.1, "mean_absolute_difference_in_changes_between_members_as_percent_of_their_mean_size": 75.0}, "dielectric-dependent r²SCAN hybrid against r²SCAN": {"on_each_member's_sign": {"agree": 2, "disagree": 0}, "on_each_pair's_order": {"agree": 1, "disagree": 0}, "mean_difference": 0.035, "mean_absolute_difference_as_percent_of_the_mean_size": 3.5, "mean_absolute_difference_in_changes_between_members_as_percent_of_their_mean_size": 18.7}}}]}